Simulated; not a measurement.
{"material": "amorphous Ta₈₇Si₁₃ oxide", "family": "amorphous high-κ oxides", "design": {"base": "Ta", "second": "Si", "second_percent": 13, "third": null, "third_percent": 0, "fourth": null, "fourth_percent": 0, "nitrogen": 0}, "nominal_atomic_percent": {"O": 70.89, "Si": 3.78, "Ta": 25.33}, "method": "One cell of this glass, which learned potentials quenched from the melt and DFT then relaxed. One cell's values scatter about the glass's. Springs kept the hot anions from pairing. So fast a quench leaves more disorder than a real glass has, and the composition may really crystallise or unmix. VASP then calculated the cells in r²SCAN+rVV10 at one k-point, without spin. A cell counts as relaxed if no force is over 0.15 eV/Å. A learned potential proposes how the ions follow a strain or a field, and directions in which it slides are pinned. That can leave one cell's modulus a fifth too high. The moduli are Voigt's averages, an upper bound. Neighbours are counted within 1.32 times the cation's usual distance to its three nearest anions, and their means are over the cations. The mean bond length averages each kind of bond's median. The formation energy is from the elements' crystals and molecules, whose runs had their own cutoff and k-meshes, with no correction. The electrons' responses are plain r²SCAN's. The spectrum is of independent electrons on a finer mesh, with the empty bands raised by HSE06's shift. Tauc's line is fitted where α is 30,000 to 200,000 per cm, and no gap is given where it ends well below the cells' lowest transitions. The index is at 633 nm, from ε∞ in a finite field, with that spectrum's dispersion.", "check_against_measurements": {"summary": "Against measurements on dense films and bulk glasses of oxides and oxynitrides, this method's mean error, and its root-mean-square error in a change, were: density 1% low and 5% (45 cases); Young's modulus 18% low and 21% (29 cases); index 1% high and 3% (34 cases); dielectric constant κ 3% low and 37% (76 cases); Tauc gap 13% low and 23% (31 cases, and 1 with no value). Over amorphous materials of all sorts, they were 1% high and 2% for 50 bond lengths, and 1% high and 13% for 53 coordination numbers. No formation energy or thermal conductivity was compared.", "properties": {"density": {"bar": "met", "least_change_taken_as_resolved": "12%"}, "Young's modulus": {"bar": "missed, with an error in a change of 21% (23% among films), against a bar of 11% and 64% for predicting no change", "least_change_taken_as_resolved": "26%"}, "refractive index": {"bar": "missed, with an error in a change of 4.1% among films, against a bar of 3.5% and 19% for predicting no change", "least_change_taken_as_resolved": "7%"}, "dielectric constant κ": {"bar": "missed, with an error in a change of 37% (45% among films), against a bar of 15% and 90% for predicting no change", "least_change_taken_as_resolved": "57%"}, "Tauc gap": {"bar": "missed, with an error in a change of 23%, against a bar of 9% and 39% for predicting no change", "least_change_taken_as_resolved": "26%"}, "mean bond length": {"bar": "missed, with an error in a change of 2.7% among films, against a bar of 2% and 22% for predicting no change", "least_change_taken_as_resolved": "4%"}, "mean coordination number": {"bar": "missed, with an error in a change of 13% (15% among films), against a bar of 10% and 69% for predicting no change", "least_change_taken_as_resolved": "17%"}}}, "atoms_in_the_cell": {"O": 73, "Si": 4, "Ta": 26}, "density_g_per_cm3": 6.811, "youngs_modulus_gpa": 77.905, "mean_coordination": 5.367, "mean_bond_length_angstrom": 1.925, "formation_energy_ev_per_atom": -2.975, "static_dielectric_constant": 15.998, "refractive_index": 2.019, "tauc_gap_ev": 4.609, "bulk_modulus_gpa": 46.935, "shear_modulus_gpa": 31.841, "electronic_dielectric_constant": 3.916, "hse06_gap_between_levels_at_gamma_ev": 4.484, "failures": [], "structure_from_the_learned_potential": {"cubic_cell_side_angstrom": 11.443, "positions_angstrom": {"O": [[8.053, 6.97, 9.377], [9.83, 1.164, 7.831], [7.475, 8.061, 6.429], [2.507, 1.6, 1.146], [3.487, 1.754, 3.603], [5.407, 4.035, 8.021], [10.893, 1.752, 0.394], [1.537, 5.14, 2.422], [5.432, 7.242, 10.461], [6.768, 4.61, 11.373], [7.038, 7.151, 1.234], [9.59, 6.48, 6.085], [5.709, 6.684, 7.877], [7.879, 10.789, 5.857], [5.124, 0.806, 8.138], [0.786, 7.807, 6.814], [8.724, 11.256, 3.313], [9.702, 1.556, 4.987], [3.228, 9.814, 4.057], [2.47, 6.193, 0.136], [10.909, 3.349, 7.018], [7.547, 6.633, 3.654], [3.412, 8.2, 7.408], [8.483, 4.642, 2.071], [9.297, 9.104, 4.64], [3.096, 2.596, 7.389], [5.967, 0.169, 4.297], [1.077, 1.584, 8.405], [8.301, 2.272, 0.63], [0.107, 11.366, 2.901], [4.896, 6.303, 4.291], [3.752, 5.44, 6.531], [10.132, 6.321, 8.368], [11.414, 8.127, 0.231], [0.361, 2.702, 2.77], [3.376, 1.126, 10.174], [8.1, 10.689, 8.629], [9.063, 6.455, 0.087], [4.361, 11.246, 1.961], [5.396, 2.411, 1.008], [3.043, 8.693, 9.8], [5.678, 0.07, 10.917], [0.88, 7.366, 9.342], [1.234, 2.435, 5.267], [1.688, 3.854, 10.0], [7.829, 4.819, 7.473], [3.608, 5.852, 9.047], [0.202, 5.183, 5.054], [10.012, 0.042, 10.173], [10.211, 3.251, 9.737], [2.554, 10.671, 7.971], [1.06, 10.968, 0.343], [7.459, 1.991, 6.247], [10.692, 6.25, 2.25], [3.533, 0.534, 5.757], [6.863, 4.783, 5.154], [2.42, 6.877, 4.738], [0.312, 10.015, 9.04], [9.971, 10.384, 1.124], [7.366, 2.248, 3.27], [9.773, 8.888, 9.937], [5.672, 9.656, 8.854], [2.922, 4.294, 4.484], [9.585, 9.162, 7.207], [0.275, 9.029, 3.973], [11.277, 11.12, 6.591], [1.925, 7.922, 2.072], [0.955, 5.102, 7.989], [7.652, 1.567, 9.633], [0.059, 5.703, 11.004], [5.026, 3.027, 5.563], [5.932, 4.615, 2.672], [9.34, 8.387, 2.289]], "Si": [[4.648, 5.44, 7.868], [6.315, 5.609, 3.87], [8.483, 9.288, 5.996], [3.562, 5.759, 4.984]], "Ta": [[3.261, 2.385, 5.5], [10.056, 10.717, 8.218], [6.505, 0.066, 9.214], [1.891, 5.73, 9.901], [3.183, 0.935, 8.362], [1.84, 8.875, 8.303], [11.352, 6.19, 6.714], [10.23, 7.111, 10.161], [4.201, 0.052, 3.867], [0.711, 1.132, 1.571], [9.302, 1.82, 10.59], [0.353, 3.264, 8.7], [4.29, 1.053, 0.523], [10.984, 1.511, 6.276], [11.052, 10.005, 11.159], [8.235, 6.614, 7.469], [7.01, 6.376, 11.012], [1.056, 4.031, 3.844], [8.737, 6.618, 2.153], [1.974, 8.464, 3.809], [6.586, 3.571, 6.535], [7.819, 0.869, 4.596], [4.688, 8.149, 8.93], [7.113, 3.383, 1.73], [10.074, 9.951, 3.106], [0.81, 6.497, 1.226]]}}, "structure_relaxed_by_dft": {"cubic_cell_side_angstrom": 11.342, "positions_angstrom": {"O": [[7.971, 6.853, 9.306], [9.787, 1.316, 7.76], [7.409, 7.946, 6.445], [2.496, 1.59, 1.058], [3.385, 1.77, 3.586], [5.281, 3.887, 8.078], [10.826, 1.74, 0.272], [1.666, 5.079, 2.274], [5.392, 7.295, 10.389], [6.603, 4.598, 0.028], [6.999, 7.114, 1.303], [9.399, 6.201, 6.019], [5.714, 6.513, 7.816], [7.858, 10.666, 5.809], [5.121, 0.877, 7.968], [0.716, 7.534, 6.756], [8.752, 11.188, 3.331], [9.584, 1.752, 4.916], [3.165, 9.785, 4.139], [2.482, 6.308, 0.148], [10.859, 3.578, 6.952], [7.584, 6.541, 3.709], [3.36, 8.058, 7.269], [8.448, 4.562, 2.057], [9.066, 8.896, 4.493], [3.034, 2.683, 7.334], [5.907, 0.176, 4.293], [1.062, 1.565, 8.239], [8.215, 2.263, 0.583], [0.248, 11.17, 2.839], [4.905, 6.318, 4.34], [3.698, 5.336, 6.501], [9.986, 6.159, 8.278], [11.277, 8.059, 0.231], [0.343, 2.633, 2.644], [3.354, 1.037, 9.964], [8.041, 10.605, 8.459], [8.971, 6.337, 0.112], [4.308, 11.15, 1.945], [5.329, 2.384, 0.984], [2.978, 8.597, 9.648], [5.661, 0.03, 10.774], [0.807, 7.308, 9.283], [1.216, 2.502, 5.192], [1.689, 3.799, 10.004], [7.819, 4.51, 7.721], [3.602, 5.833, 9.018], [0.183, 5.117, 4.853], [9.891, 0.049, 10.005], [10.108, 3.338, 9.651], [2.483, 10.519, 7.784], [1.078, 10.839, 0.202], [7.389, 1.889, 6.26], [10.658, 6.117, 2.326], [3.515, 0.641, 5.805], [6.828, 4.99, 5.525], [2.392, 6.835, 4.711], [0.26, 9.921, 8.851], [9.896, 10.382, 1.107], [7.295, 2.164, 3.21], [9.632, 8.779, 9.836], [5.571, 9.603, 8.649], [2.928, 4.307, 4.382], [9.603, 9.095, 7.045], [0.188, 8.985, 4.184], [11.123, 11.154, 6.376], [1.782, 7.985, 2.138], [1.03, 5.071, 8.016], [7.554, 1.614, 9.448], [0.069, 5.641, 10.945], [5.065, 3.095, 5.49], [5.988, 4.491, 2.934], [9.384, 8.29, 2.17]], "Si": [[4.588, 5.319, 7.845], [6.338, 5.579, 4.064], [8.409, 9.132, 5.923], [3.545, 5.744, 4.961]], "Ta": [[3.278, 2.505, 5.459], [9.97, 10.696, 8.021], [6.445, 0.078, 9.048], [1.865, 5.7, 9.86], [3.141, 0.898, 8.134], [1.761, 8.726, 8.147], [11.177, 5.878, 6.61], [10.104, 7.005, 10.037], [4.141, 0.083, 3.844], [0.721, 1.049, 1.452], [9.208, 1.851, 10.426], [0.393, 3.254, 8.675], [4.264, 1.006, 0.45], [10.896, 1.668, 6.168], [10.892, 9.912, 11.004], [8.05, 6.361, 7.404], [6.921, 6.353, 10.973], [1.07, 3.979, 3.664], [8.716, 6.512, 2.17], [1.889, 8.457, 3.897], [6.555, 3.463, 6.678], [7.758, 0.859, 4.578], [4.628, 8.067, 8.799], [7.024, 3.352, 1.731], [10.023, 9.822, 3.088], [0.828, 6.495, 1.241]]}}, "run_times": ["melt and quench on the learned potential PET-MAD-S 1.6 (with VASP's single points, to correct its pressure), 5 runs (103 atoms): 3,853 to 8,124 s each on 4 vCPUs (AMD EPYC, Intel Xeon).", "r²SCAN+rVV10 relaxation in VASP, 6 runs (100 to 103 atoms): 278 to 2,925 s each on 16 vCPUs (AMD EPYC, Intel Xeon).", "r²SCAN response to a field in VASP, 4 runs (103 atoms): 1,064 to 2,013 s each on 16 vCPUs (AMD EPYC, Intel Xeon).", "r²SCAN response to a field in VASP (again, by damped steps, as the Born charges had missed their sum rule) (103 atoms): 3,496 s on 16 vCPUs (Intel Xeon).", "r²SCAN+rVV10 force constants in VASP, 4 runs (103 atoms): 669 to 1,070 s each on 16 vCPUs (AMD EPYC).", "r²SCAN+rVV10 elastic constants in VASP, 6 runs (100 to 103 atoms): 776 to 1,326 s each on 16 vCPUs (AMD EPYC, Intel Xeon).", "HSE06 levels in VASP, 4 runs (103 atoms): 207 to 348 s each on 16 vCPUs (AMD EPYC, Intel Xeon).", "r²SCAN optical spectrum in VASP, 4 runs (103 atoms): 545 to 918 s each on 16 vCPUs (AMD EPYC, Intel Xeon).", "melt and quench on the learned potential PET-MAD-S 1.6 (100 atoms): 5,148 s on 4 vCPUs (Intel Xeon)."]}